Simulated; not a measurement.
{"formula": "RbPbGaSe3", "space_group": "Cmcm", "property": "relaxed structure and formation energy", "method": {"name": "r²SCAN+rVV10", "program": "dft"}, "notes": ["A learned potential took the relaxation's first steps, and DFT finished it. No distortion of lower symmetry was looked for, except any that an order of spins or orbitals brings, so the crystal may be unstable against one.", "The values with spin–orbit coupling rest on a further run, with no atom moved. All the others leave it out. In our tests on four compounds of Pb, formation energies lay 0.12 eV per atom below measured enthalpies on average without the coupling, and 0.03 below with it.", "The hull is built from a list of measured and predicted phases of these elements, in the same method. Most of those were relaxed by a learned potential and then loosely by DFT, which in a few left the potential's cell as it was.", "Without spin–orbit coupling, which lowers free atoms of Tl, Pb, Bi and Po, the cohesive energy is too high.", "A label such as Se1 counts that element's sites, in the structure's order.", "The formation energy is relative to bcc Rb, fcc Pb, α-Ga and trigonal Se.", "Our list of phases has no other structure of this formula, so none was compared."], "caution": "Some of these results are doubtful; see the notes after them.", "values": {"formation_energy_eV_per_atom": -0.914, "energy_above_hull_meV_per_atom": 74, "cohesive_energy_eV_per_atom": 3.43, "band_gap_eV": 0.93, "gap_is_direct": false, "least_direct_gap_eV": 1.2, "density_g_per_cm3": 5.39, "volume_Å3_per_atom": 30.77, "magnetic_order": "none", "formation_energy_with_spin_orbit_eV_per_atom": -0.875, "band_gap_with_spin_orbit_eV": 0.91, "least_direct_gap_with_spin_orbit_eV": 1.16, "dimensions_of_bonding": 3, "is_polar": false, "nearest_neighbours_Å": {"Ga–Se": 2.36, "Pb–Se": 3.03, "Rb–Se": 3.47}, "neighbours": {"Rb": "8 Se (2 at 3.47, 4 at 3.50 and 2 at 4.15 Å), 2 Ga at 3.84 Å and 2 Rb at 4.16 Å [1 more Se at 4.76 Å]", "Pb": "6 Se (2 at 3.03 and 4 at 3.05 Å) [PbSe₆ octahedron, angles 82 to 98°]", "Ga": "4 Se (2 at 2.36 and 2 at 2.59 Å) [GaSe₄ tetrahedron, angles 107 to 116°]", "Se1": "2 Ga at 2.59 Å (107° apart), 2 Pb at 3.03 Å and 2 Rb at 3.47 Å", "Se2": "1 Ga at 2.36 Å, 2 Pb at 3.05 Å and 3 Rb (2 at 3.50 and 1 at 4.15 Å)"}, "shortest_distances_of_other_pairs_Å": {"Pb–Ga": 3.69}, "lowest_mixture_of_other_formulas": [{"formula": "RbGaSe2", "space_group": "C2/c", "share_of_atoms": 0.667, "formation_energy_eV_per_atom": -1.147, "structure_is_from": "Alexandria"}, {"formula": "PbSe", "space_group": "Fm-3m", "share_of_atoms": 0.333, "formation_energy_eV_per_atom": -0.669, "structure_is_from": "the Materials Project"}], "energy_above_that_mixture_meV_per_atom": 74}, "structure": {"cell": {"a": 4.162, "b": 15.09, "c": 11.758}, "sites": [["Rb", "4c", 0, 0.2659, 0.25], ["Pb", "4a", 0, 0, 0], ["Ga", "4c", 0, 0.5519, 0.25], ["Se", "4c", 0, 0.9501, 0.25], ["Se", "8f", 0, 0.3653, 0.5793]], "relaxed_in": "r²SCAN+rVV10", "before_relaxation": {"source": "a calculated one from the Open Quantum Materials Database", "space_group": "Cmcm", "cell": {"a": 4.239, "b": 15.574, "c": 11.95}, "sites": [["Rb", "4c", 0, 0.2621, 0.25], ["Pb", "4a", 0, 0, 0], ["Ga", "4c", 0, 0.5491, 0.25], ["Se", "4c", 0, 0.9498, 0.25], ["Se", "8f", 0, 0.3697, 0.5804]]}}, "notes_on_the_results": {"notes": ["Through its 6 Se, Pb shares edges with 2 Pb and 4 Ga, and corners with 2 Pb (Pb–Se–Pb 151°). Through its 4 Se, Ga shares edges with 4 Pb, and corners with 2 Ga (Ga–Se–Ga 107°). That count leaves out Rb.", "No moments survive from a start with parallel spins.", "The band gap is indirect, from a point near k = (0.18, 0, 0) to Γ. At their nearest, the two edges' k-points lie 0.27 Å⁻¹ apart. The least direct gap lies at Γ. Here k is in the reciprocal axes of the conventional cell.", "Spin–orbit coupling narrows the gap in r²SCAN+rVV10 little, if at all. In our tests on such compounds of Pb, Bi or Po, that gap was typically 20 to 30% narrower than HSE06's, which may itself be too wide."], "on_the_method": {"known_error": "On compounds with a large volume per atom in our tests, it missed measured formation enthalpies by 0.06 eV per atom and volumes by 1.7% on average. Its competing phases and elements may have used any of our builds. Put on one zero, their energies agreed within 0.13 meV per atom in nine of ten, but about one magnetic run in fifty ended in another state."}}, "run_times": {"relaxation_and_ground_state": ["The learned potential PET-MAD, first guess at the structure, which DFT may not use (12 atoms): 12 s on 4 vCPUs (AMD EPYC).", "r²SCAN+rVV10 single point, 3 runs (12 atoms): from 6 s (48 k-points) to 11 s (120 k-points) on 4 vCPUs (AMD EPYC), summing to 28 s.", "r²SCAN+rVV10 relaxation (12 atoms, 24 k-points, 7 steps): 16 s on 4 vCPUs (AMD EPYC).", "r²SCAN+rVV10 single point with band energies, 2 runs (12 atoms, 80 k-points): 8 s (bands at 20 k-points) and 17 s (bands at 100 k-points) on 16 vCPUs.", "r²SCAN+rVV10 single point with band energies (12 atoms, 80 k-points, bands at 10 k-points): 9 s on 4 vCPUs (AMD EPYC).", "r²SCAN+rVV10+SOC single point with band energies (12 atoms, 48 k-points, bands at 11 k-points): 15 s on 16 vCPUs (Intel Xeon).", "Together these used 15 vCPU-minutes."]}}